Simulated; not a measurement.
{"step": "PFO* → PF* + O*", "face": "Rh(211)", "about": "Part of a network of reactions for the thermal atomic layer deposition of Rh on itself. The slab was cut from the crystal at rev-vdW-DF2's lattice (a = 3.811 Å), and is 8.4 Å thick, with its lowest 50% of atoms held. It has (111) terraces three atoms wide, between (100) steps. In rev-vdW-DF2's tests of this slab with Cl, CO and an adatom, a finer k-mesh than the energies' moved an energy of adsorption by up to 0.02 eV (1.3%), a wider cell (where the site was the same) by 0.006 eV (0.4%), and more held layers by 0.03 eV (1.7%), where the percentages are of those energies' mean size. The clean slab has no moment in rev-vdW-DF2, but r²SCAN+rVV10 has a magnetic state that is 2 meV an atom lower, which isn't used.", "method": "Plane-wave PAW DFT in our DFT code. rev-vdW-DF2 made the structures and vibrations, from starts that learned potentials proposed, and r²SCAN+rVV10, optB88-vdW and RPBE are single points on those structures. optB88-vdW is close kin to rev-vdW-DF2, so their agreement shows little, and RPBE has no dispersion, so it binds large fragments too weakly. A star marks what is adsorbed. Each fragment is alone in its cell on a clean face, where a film that grows is crowded and rough. Energies are electronic, with no zero-point energy unless they say so. The slab is Rh72, with its lowest 36 atoms held, in a cell of 1.07 nm² by 25 Å, with a dipole correction. Its k-mesh is 2×2 shifted for structures and 3×3 for energies, which are extrapolated from a Gaussian smearing of 0.2 eV. Each energy had a search for lower electronic states. rev-vdW-DF2's also tested for a magnet, and the other methods have spin only where it found one. Wavenumbers are with the slab held still, so by the reduced mass the stretch of a bond to one of its atoms is too low, by up to about half where that atom is much the lighter. Reactants and products are each at their lowest found, and apart, from runs that aren't among those timed here. Atoms count as bonded within 1.22 times the sum of their covalent radii plus 0.1 Å, and hollows of different stacking aren't told apart.", "search": "The learned potential PET-MAD began 18 scans and 40 guesses with the bonds half made, and refined the lowest, which it also tried at 24 other places. Another learned potential climbed from 32 copies of the lowest tops. DFT tried 2 of the lowest paths, and a lower one may exist. Moves between sites and conformers are taken to be faster than the step. One calculator jumped between all these structures, which is the likely cause of any warning on its trajectory's energy.", "known_errors": ["Against 15 barriers of small molecules on Ru, Rh, Ir and NiAl, derived from measurements (three are those of functionals that match molecular beams, one of them RPBE), the mean absolute error was 0.41 eV (46% of the mean size) in rev-vdW-DF2, 0.50 (55%) in r²SCAN+rVV10, 0.35 (39%) in optB88-vdW and 0.16 (18%) in RPBE. On average rev-vdW-DF2 put the 7 from the gas 0.56 eV (77%) too low, the 5 splittings on the surface 0.29 eV (31%) too low and the 3 recombinations 0.28 eV (22%) too high. In rev-vdW-DF2, 29 differences between them of over 0.2 eV (0.87 on average) were 58% off, and 86% had the right sign. So rev-vdW-DF2 missed our pass mark (0.2 eV and 25%, with differences under 50% off and 85% right in sign). RPBE met it. Trends between faces are barely tested. No measured case had a halogen, a precursor or a large ligand, or was on Mo or a silicide.", "A random 162 steps were searched again on PET-MAD alone, about three times as hard and from another seed. In rev-vdW-DF2 its top was over 0.1 eV lower (about 14% of a typical barrier) in 24, and that much higher in 11. Only 10 of the lower ones were converged saddles that lead to the products, and those were at most 0.5 eV lower.", "As a test of the program alone, VASP made r²SCAN+rVV10 single points on the same structures for 1099 steps of smaller fragments without spin. Its barriers differed from our DFT code's by a mean 0.004 eV (0.6% of their mean size), and by at most 0.03."], "outcome": "The top is a saddle that was converged on DFT's forces, with a negative curvature along its mode. DFT relaxations from its two sides gave the structures before and after it. Those could stop at 0.05 eV/Å, so either may be a shelf and no true minimum.", "top_above_the_reactants_eV": {"rev-vdW-DF2": 0.77, "r²SCAN+rVV10": 0.84, "optB88-vdW": 0.82, "RPBE": 0.84, "range": "0.07 eV, 9% of their mean size (0.07 eV without RPBE)"}, "reaction_energy_eV": {"rev-vdW-DF2": -0.46, "r²SCAN+rVV10": -0.46, "optB88-vdW": -0.37, "RPBE": -0.5, "range": "0.13 eV, 29% of their mean size (0.09 eV without RPBE)", "signs": "agree"}, "rates": {"about": "By transition-state theory, at kT/h over the highest in free energy of the top and the two sides, with no tunnelling, diffusion or count of equivalent paths. Where two fragments meet, a constant is per site, and is to be multiplied by both coverages. The adsorbate's atoms vibrate harmonically on a rigid slab, with imaginary modes and those under 50 cm⁻¹ raised to that, which understates the entropy of what is loosely bound.", "°C": [200, 300, 400], "forward": {"rev-vdW-DF2_zero_point_change_to_the_top_eV": -0.02, "rev-vdW-DF2_prefactor_over_the_top_at_300_°C_per_s": "2.2e+12", "log10_rate_constant_per_s": {"rev-vdW-DF2": [4.4, 5.8, 6.8], "r²SCAN+rVV10": [3.6, 5.1, 6.2], "optB88-vdW": [3.8, 5.3, 6.3], "RPBE": [3.6, 5.1, 6.2], "range": [0.8, 0.7, 0.6], "range_without_RPBE": [0.8, 0.7, 0.6]}}, "backward": {"rev-vdW-DF2_zero_point_change_to_the_top_eV": -0.01, "rev-vdW-DF2_prefactor_over_the_top_at_300_°C_per_s": "3.9e+12", "log10_rate_constant_per_s": {"rev-vdW-DF2": [-0.5, 1.8, 3.4], "r²SCAN+rVV10": [-1.2, 1.2, 2.9], "optB88-vdW": [0.0, 2.2, 3.7], "RPBE": [-1.7, 0.8, 2.6], "range": [1.7, 1.4, 1.1], "range_without_RPBE": [1.2, 1.0, 0.8]}}}, "in_rev-vdW-DF2": {"apart": {"PFO*": "O to 1 Rh; P to 4 Rh", "PF*": "P to 5 Rh", "O*": "O to 2 Rh"}, "along_the_path": {"before": {"eV_against_the_top_on_the_structures_mesh": -0.67, "parting_O1–P2_Å": 1.63, "bonded": "O to 2 Rh; P to 5 Rh"}, "top": {"eV_against_the_top_on_the_structures_mesh": 0.0, "parting_O1–P2_Å": 2.39, "bonded": "O to 2 Rh; P to 3 Rh"}, "after": {"eV_against_the_top_on_the_structures_mesh": -0.06, "parting_O1–P2_Å": 2.94, "bonded": "O to 2 Rh; P to 3 Rh"}}, "at_the_top": {"bonds_to_the_slab_Å": {"O1–Rh(s)": [1.91, 1.91], "P2–Rh(s)": [2.19, 2.25, 2.25]}, "own_bonds_Å": {"P2–F3": 1.59}, "bader_charge_e": -0.48, "bader_charges_e": {"O1": -0.76, "P2": 1.06, "F3": -0.78}, "work_function_eV": {"clean": 5.15, "with_it": 5.42}, "d_band_centre_of_the_bonded_atoms_when_clean_eV": -1.76, "largest_move_of_a_slab_atom_Å": 0.17, "wavenumbers_cm-1": "164i 71 205 241 279 294 440 503 802", "structure_Å": "O1 0.00 0.00 1.25; P2 1.43 1.75 0.47; F3 1.54 1.88 2.05; Rh(s) -1.43 0.56 0.11; Rh(s) 0.83 -1.29 0.11; Rh(s) 0.07 2.30 -1.23; Rh(s) 2.24 0.52 -1.24; Rh(s) 2.62 3.21 -0.66"}}, "run_times": ["a search for a fragment's poses with the learned potential PET-MAD (75 atoms): 487 s on 16 vCPUs (AMD EPYC).", "a search for a step's saddles with the learned potential PET-MAD (75 atoms): 496 s on 16 vCPUs (Intel Xeon).", "rev-vdW-DF2 search for a saddle and its ends in our DFT code, with the learned potential PET-MAD choosing the steps (75 atoms): 983 s on 16 vCPUs (Intel Xeon).", "rev-vdW-DF2 relaxation of a slab in our DFT code (72 atoms): 34 s on 16 vCPUs (AMD EPYC).", "rev-vdW-DF2 single point on a slab in our DFT code, with a search for lower electronic states, 3 runs (72 to 75 atoms): 25 to 379 s each on 16 vCPUs (AMD EPYC).", "r²SCAN+rVV10 single point on a slab in our DFT code, with a search for lower electronic states, 2 runs (72 to 75 atoms): 122 to 161 s each on 16 vCPUs (AMD EPYC).", "optB88-vdW single point on a slab in our DFT code, with a search for lower electronic states, 2 runs (72 to 75 atoms): 38 to 50 s each on 16 vCPUs (AMD EPYC).", "RPBE single point on a slab in our DFT code, with a search for lower electronic states, 2 runs (72 to 75 atoms): 29 to 109 s each on 16 vCPUs (AMD EPYC, Intel Xeon).", "searches for saddles and their ends with a learned potential, and not DFT (75 atoms): 15 s on one shared H100.", "rev-vdW-DF2 force constants of an adsorbate by finite differences in our DFT code (75 atoms): 495 s on 16 vCPUs (Intel Xeon)."]}